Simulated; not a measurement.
{"formula": "Cr2S3", "space_group": "P-1", "property": "refractive index and optical absorption", "method": {"name": "r²SCAN by independent particles, moved to HSE06's gap, without excitons, local fields, phonons or spin–orbit coupling", "program": "dft", "known_error": "We have no test on magnets, and in our tests on 54 other crystals with direct gaps over 1.2 eV, it missed the refractive index measured below the gap by 3% on average."}, "notes": ["In a magnet one shift for all transitions is crude, and those within an ion's own shell, which colour many such crystals, are missing.", "HSE06 can open a false gap in a magnetic chalcogenide, pnictide or intermetallic compound of V, Cr, Fe, Co or Ni that is really a metal, or make a real gap far too wide: in one of our tests three times the measured one.", "The onsets share the error of HSE06's gap. In our tests on 44 magnetic insulators of 3d metals, HSE06 missed the measured gap, mostly an edge of absorption, by 0.7 eV on average, and was usually too wide.", "Coordinates of k are in the reciprocal axes of the conventional cell.", "The remaining notes are on the crystal's structure and ground state.", "r²SCAN can choose the wrong magnetic order, or give one to a crystal that really has none."], "caution": "The crystal's structure or ground state is in some doubt; see the notes after the results.", "structure": {"cell": {"a": 6.533, "b": 6.896, "c": 8.126, "alpha": 90.56, "beta": 104.48, "gamma": 105}, "sites": [["Cr", "2i", -0.0022, 0.2568, 0.4774], ["Cr", "2i", 0.3149, 0.0678, 0.8399], ["Cr", "2i", 0.3231, 0.5933, 0.8255], ["Cr", "2i", 0.3281, 0.826, 0.3243], ["S", "2i", 0.0532, 0.7605, 0.8155], ["S", "2i", 0.0582, 0.2689, 0.7872], ["S", "2i", 0.2722, 0.57, 0.5233], ["S", "2i", 0.2756, 0.0652, 0.527], ["S", "2i", 0.3976, 0.0941, 0.1414], ["S", "2i", 0.4114, 0.6093, 0.1334]], "relaxed_in": "r²SCAN", "starting_structure": "a guess, made by putting other elements into another crystal's structure, and relaxing or resizing it with learned potentials"}, "values": {"refractive_index_at_long_wavelengths": 3.24, "electronic_permittivity": 10.5, "refractive_index_at_589_nm": 3.91, "refractive_index_at_589_nm_by_polarisation": {"at 24° from c": 3.75, "at 14° from b": 3.84, "at 35° from a": 4.14}, "birefringence_at_long_wavelengths": 0.054, "birefringence_at_589_nm": 0.398, "abbe_number": null, "onset_of_direct_absorption_at_1_per_μm_eV": 1.73, "onset_above_band_gap_eV": 0.27, "onset_of_direct_absorption_at_10_per_μm_eV": 1.88, "direct_absorption_at_589_nm_per_μm": 17, "efficiency_of_an_ideal_solar_cell_0.5_μm_thick_by_direct_absorption_percent": 22.8}, "ground_state": {"method": "r²SCAN", "program": "dft", "energy_above_hull_meV_per_atom": 16, "magnetic_order": "antiferromagnetic"}, "notes_on_the_results": {"notes": ["Every transition is moved up by 0.78 eV, which makes the least direct gap 1.73 eV, as in HSE06. The band gap in HSE06 is 1.46 eV, and without phonons nothing is absorbed between the two.", "The transition across r²SCAN's least direct gap, at the zone-boundary point k = (0, 0, 0.5), is weak: its Kane energy 2|p|²/m is 0.28 eV, as a mean over polarisations. The first transition at that point whose mean Kane energy is 1 eV or more lies 2.73 eV higher.", "The polarisations' onsets lie close together: their spread, from where one reaches 1 per μm to where all do, is 0.05 eV.", "Up to 9 eV, the mean ε₂, smoothed by 0.1 eV, has a peak of 11 at 3.9 eV.", "Light of 589 nm lies above the direct gap, so the index there is the real part of a complex one, which we haven't tested and which can change fast with the wavelength. The mean index doesn't rise from 656 nm to 486, where it is 4.06 and 3.63, so it has no Abbe number.", "Sunlight (AM1.5G) offers 30.3 mA/cm² above the band gap of 1.46 eV, of which a film 500 nm thick on a mirror, with no reflection at its front, absorbs 21.4 by direct transitions. With only the radiative loss of a perfect absorber with that gap, a film's efficiency would be 22.8%.", "The remaining notes are on the crystal's structure and ground state.", "The crystal lies 16 meV per atom above another structure of this formula, a measured one (COD 9007441) in space group R-3.", "Against the structure on which the magnetic orders were first compared, the lowest one's relaxation strains the crystal by up to 1.4% and shifts atoms by up to 0.11 Å.", "Without a U, the gap in r²SCAN of a compound with moments on an open d shell can be several times too narrow."]}, "run_times": {"this_property": ["HSE06 single point with band energies (20 atoms, 24 k-points, bands at 9 k-points, spin-polarised): 96 s on 16 vCPUs (AMD EPYC).", "r²SCAN single point with independent-particle optics (20 atoms, 120 k-points, 201 bands, k·p interpolation between the k-points, spin-polarised): 2.5 min on 16 vCPUs (AMD EPYC).", "r²SCAN single point with independent-particle optics (20 atoms, 120 k-points, 1 k-point for the optics, 68 empty bands, spin-polarised): 1.7 min on 16 vCPUs (AMD EPYC).", "Together these used 94 vCPU-minutes."]}}